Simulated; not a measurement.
{"film": "amorphous In–Ga–Zn oxide (In:Ga:Zn = 1:3:2)", "defect": "none", "method": "Plane-wave PAW DFT in VASP 6.6.1, with the potentials In_d, Ga_d_GW, Zn, O and H, at 450 eV, in a periodic amorphous cell of about 72 metal atoms, made self-consistent at the one k-point (¼, ¼, ¼). Each run begins with a rough one in PBEsol, which in a charged cell gives a BRMIX warning, as it starts from neutral atoms. Every run is a single point at a structure that r²SCAN relaxed in our DFT code, in a cell that a learned potential had quenched. The O K edge is the absorption of X-rays by one O's 1s electron, in the dipole approximation, as the mean of three polarisations. The cell is made self-consistent, without spin, with a whole 1s electron or half of one taken from that O and from the cell, in the meta-GGA r²SCAN or LAK. With that density held, the empty levels are found at four special k-points. A line's energy is its level, plus the cost in total energy of the whole hole in the same functional, plus one constant for each method, which puts crystalline ZnO's highest peak at 537.6 eV, the median of seven published spectra, which span 1.1 eV. Lines are Gaussians, 1 eV wide at half height, and there are no vibrations or excitations of a second electron. Everything is for 528 to 548 eV. The edge is where the cross-section first reaches 0.25 Mb, the mean energy is weighted by it, and a peak is a maximum that stands out by 3% of the highest. An initial-state shift is the depth of r²SCAN's 1s level with no hole, less the mean in the perfect cell. The O were drawn at random. In, Ga and Zn count as bonded to O within 2.65, 2.35 and 2.5 Å, and to H within 2.45, 2.2 and 2.25, and H to O within 1.3.", "film's_making": "The film is modelled by 8 cubic, periodic and stoichiometric cells of 168 atoms, with no surface and no hydrogen of their own. A learned potential cooled each from a melt, at 10 K/ps from 1,900 to 700 K, at no pressure. r²SCAN relaxed the cells to zero pressure, though a cube keeps a shear stress of about 1 GPa, and aged them: it put a vacancy (neutral, and +2) or a proton at each O, or a hydride beside each metal atom, relaxed, undid that and relaxed again, and kept any form that was over 0.04 eV lower with no O–O or metal–metal bond. A wider search can still find lower ones. A sputtered or ALD film isn't made so, and its structure may differ.", "known_errors": "At three sites in r²SCAN with a whole hole, a 3×3×3 mesh in place of the four k-points changed the cross-section by 1% on average, and moved the edge and peaks by at most 0.1 eV, though a faint peak can come or go. No larger cell was tried, and no second code has repeated a spectrum.", "lab_check": "Six measured peaks of crystalline β-Ga₂O₃, In₂O₃ and Mg(OH)₂ were compared with our nearest ones. On the scale that we had fixed beforehand, from the highest peaks of ZnO and MgO, r²SCAN's with a whole hole were 1.0 eV off on average, or 30% of the peaks' spacing, which misses our bar of 15%. That matched different peaks of MgO, so after seeing the spectra we set the scale here on ZnO alone. On it the miss is 0.5 eV (15%) with a whole hole in either functional, which is no fresh test. Half a hole does as well on the oxides, but gives no separate first peak in the hydroxide. The heights weren't checked, and we found no measured spectrum of a film like these or of a defect.", "series": "O K edges: perfect cells of amorphous In–Ga–Zn oxide (In:Ga:Zn = 1:3:2)", "cell": {"name": "cell 2", "atoms": "In12 Ga36 Zn24 O96", "side_Å": 12.81, "film's_density_g/cm³": 5.48}, "atoms": [{"O": "atom 153", "neighbours_(and_how_many_O_each_metal_has)": "Zn at 1.95 Å (4 O), Zn at 2.04 Å (4 O), In at 2.10 Å (5 O), In at 2.14 Å (6 O)", "initial-state_shift_in_r²SCAN_eV": -0.26, "cross-section_in_Mb_at_every_0.5_eV_from_528_eV": {"r²SCAN, whole hole": "0.00 0.00 0.00 0.00 0.00 0.01 0.03 0.11 0.27 0.48 0.74 0.94 0.88 0.69 0.64 0.70 0.79 0.88 0.89 0.82 0.70 0.58 0.49 0.49 0.59 0.68 0.70 0.71 0.66 0.53 0.41 0.36 0.37 0.39 0.39 0.36 0.33 0.33 0.34 0.36 0.35"}, "peaks_in_eV_(and_Mb)": {"r²SCAN, whole hole": "533.6 (0.96), 536.8 (0.89), 541.5 (0.71), 544.6 (0.39)", "r²SCAN, half a hole": "533.5 (0.95), 537.1 (1.02), 541.5 (0.95)", "LAK, whole hole": "533.6 (0.93), 536.6 (0.86), 540.8 (0.67), 544.6 (0.39)"}, "edge_eV": {"r²SCAN, whole hole": 531.94, "r²SCAN, half a hole": 531.86, "LAK, whole hole": 531.89}, "mean_energy_eV": {"r²SCAN, whole hole": 538.81, "r²SCAN, half a hole": 539.07, "LAK, whole hole": 538.78}}, {"O": "atom 164", "neighbours_(and_how_many_O_each_metal_has)": "Ga at 1.87 Å (4 O), Zn at 1.95 Å (4 O), In at 2.15 Å (6 O), In at 2.24 Å (6 O)", "initial-state_shift_in_r²SCAN_eV": 0.28, "cross-section_in_Mb_at_every_0.5_eV_from_528_eV": {"r²SCAN, whole hole": "0.00 0.00 0.00 0.00 0.00 0.00 0.00 0.02 0.07 0.19 0.42 0.75 1.05 1.09 0.97 0.87 0.83 0.83 0.79 0.75 0.84 0.84 0.79 0.77 0.73 0.61 0.52 0.46 0.42 0.39 0.34 0.31 0.28 0.25 0.26 0.30 0.36 0.38 0.36 0.38 0.43"}, "peaks_in_eV_(and_Mb)": {"r²SCAN, whole hole": "534.3 (1.12), 538.2 (0.86)", "r²SCAN, half a hole": "536.3 (1.02), 538.1 (0.99), 539.6 (1.03)", "LAK, whole hole": "534.3 (1.10), 538.2 (0.81)"}, "edge_eV": {"r²SCAN, whole hole": 532.66, "r²SCAN, half a hole": 532.54, "LAK, whole hole": 532.64}, "mean_energy_eV": {"r²SCAN, whole hole": 538.74, "r²SCAN, half a hole": 539.06, "LAK, whole hole": 538.72}}, {"O": "atom 77", "neighbours_(and_how_many_O_each_metal_has)": "Ga at 1.85 Å (4 O), Ga at 1.93 Å (4 O), Ga at 2.05 Å (5 O)", "initial-state_shift_in_r²SCAN_eV": 0.43, "cross-section_in_Mb_at_every_0.5_eV_from_528_eV": {"r²SCAN, whole hole": "0.00 0.00 0.00 0.00 0.00 0.00 0.00 0.03 0.09 0.19 0.41 0.75 1.16 1.40 1.22 0.93 0.83 0.91 0.97 1.04 0.95 0.70 0.59 0.51 0.40 0.38 0.43 0.41 0.38 0.36 0.36 0.35 0.33 0.33 0.34 0.36 0.35 0.36 0.38 0.40 0.40"}, "peaks_in_eV_(and_Mb)": {"r²SCAN, whole hole": "534.5 (1.40), 537.6 (1.04), 541.1 (0.43)", "r²SCAN, half a hole": "534.8 (1.14), 537.7 (1.24)", "LAK, whole hole": "534.5 (1.36), 537.5 (1.00)"}, "edge_eV": {"r²SCAN, whole hole": 532.67, "r²SCAN, half a hole": 532.66, "LAK, whole hole": 532.66}, "mean_energy_eV": {"r²SCAN, whole hole": 538.55, "r²SCAN, half a hole": 538.95, "LAK, whole hole": 538.53}}, {"O": "atom 108", "neighbours_(and_how_many_O_each_metal_has)": "Ga at 1.82 Å (4 O), Ga at 1.83 Å (4 O), Zn at 2.11 Å (4 O)", "initial-state_shift_in_r²SCAN_eV": -0.15, "cross-section_in_Mb_at_every_0.5_eV_from_528_eV": {"r²SCAN, whole hole": "0.00 0.00 0.00 0.00 0.00 0.00 0.03 0.08 0.19 0.36 0.58 0.77 0.94 1.07 0.97 0.77 0.78 0.93 0.93 0.78 0.69 0.68 0.65 0.58 0.54 0.54 0.50 0.45 0.49 0.55 0.55 0.46 0.39 0.35 0.34 0.36 0.38 0.37 0.34 0.32 0.31"}, "peaks_in_eV_(and_Mb)": {"r²SCAN, whole hole": "534.5 (1.07), 536.7 (0.96), 542.7 (0.56), 546.2 (0.38)", "r²SCAN, half a hole": "534.7 (1.07), 536.6 (1.05), 538.8 (0.87), 542.6 (0.69), 545.8 (0.47)", "LAK, whole hole": "534.5 (1.04), 536.7 (0.90), 542.7 (0.54), 546.1 (0.37)"}, "edge_eV": {"r²SCAN, whole hole": 532.2, "r²SCAN, half a hole": 532.39, "LAK, whole hole": 532.14}, "mean_energy_eV": {"r²SCAN, whole hole": 538.73, "r²SCAN, half a hole": 539.17, "LAK, whole hole": 538.69}}, {"O": "atom 119", "neighbours_(and_how_many_O_each_metal_has)": "Ga at 1.87 Å (4 O), Ga at 1.88 Å (4 O), Ga at 2.04 Å (5 O)", "initial-state_shift_in_r²SCAN_eV": 0.54, "cross-section_in_Mb_at_every_0.5_eV_from_528_eV": {"r²SCAN, whole hole": "0.00 0.00 0.00 0.00 0.00 0.00 0.00 0.01 0.04 0.12 0.29 0.54 0.92 1.39 1.61 1.39 1.06 0.85 0.83 0.83 0.72 0.63 0.61 0.55 0.47 0.48 0.48 0.46 0.42 0.40 0.46 0.46 0.37 0.30 0.28 0.28 0.26 0.26 0.27 0.29 0.33"}, "peaks_in_eV_(and_Mb)": {"r²SCAN, whole hole": "535.0 (1.61), 543.2 (0.48)", "r²SCAN, half a hole": "535.4 (1.48), 543.0 (0.60)", "LAK, whole hole": "534.9 (1.58), 543.3 (0.47)"}, "edge_eV": {"r²SCAN, whole hole": 532.92, "r²SCAN, half a hole": 533.06, "LAK, whole hole": 532.88}, "mean_energy_eV": {"r²SCAN, whole hole": 538.46, "r²SCAN, half a hole": 538.88, "LAK, whole hole": 538.43}}, {"O": "atom 129", "neighbours_(and_how_many_O_each_metal_has)": "Ga at 1.86 Å (4 O), Zn at 2.09 Å (4 O), In at 2.13 Å (5 O), In at 2.39 Å (6 O)", "initial-state_shift_in_r²SCAN_eV": -0.11, "cross-section_in_Mb_at_every_0.5_eV_from_528_eV": {"r²SCAN, whole hole": "0.00 0.00 0.00 0.00 0.00 0.00 0.02 0.06 0.17 0.35 0.55 0.80 1.03 1.02 0.92 0.92 1.04 1.04 0.90 0.87 0.88 0.84 0.72 0.57 0.47 0.43 0.38 0.34 0.32 0.34 0.34 0.32 0.32 0.33 0.34 0.34 0.32 0.33 0.35 0.36 0.35"}, "peaks_in_eV_(and_Mb)": {"r²SCAN, whole hole": "534.2 (1.06), 536.2 (1.07)", "r²SCAN, half a hole": "534.2 (0.94), 536.8 (1.21)", "LAK, whole hole": "534.2 (1.03), 536.1 (1.01)"}, "edge_eV": {"r²SCAN, whole hole": 532.25, "r²SCAN, half a hole": 532.19, "LAK, whole hole": 532.18}, "mean_energy_eV": {"r²SCAN, whole hole": 538.43, "r²SCAN, half a hole": 538.75, "LAK, whole hole": 538.4}}, {"O": "atom 76", "neighbours_(and_how_many_O_each_metal_has)": "Ga at 1.84 Å (4 O), Ga at 1.85 Å (4 O), Zn at 1.97 Å (4 O)", "initial-state_shift_in_r²SCAN_eV": 0.41, "cross-section_in_Mb_at_every_0.5_eV_from_528_eV": {"r²SCAN, whole hole": "0.00 0.00 0.00 0.00 0.00 0.00 0.00 0.01 0.04 0.13 0.31 0.56 0.81 1.00 1.18 1.37 1.40 1.16 0.88 0.79 0.87 0.86 0.75 0.64 0.51 0.39 0.33 0.30 0.30 0.31 0.30 0.27 0.26 0.29 0.29 0.27 0.27 0.27 0.29 0.32 0.36"}, "peaks_in_eV_(and_Mb)": {"r²SCAN, whole hole": "535.8 (1.42), 538.2 (0.88)", "r²SCAN, half a hole": "536.0 (1.47), 538.0 (1.22)", "LAK, whole hole": "535.7 (1.43), 538.2 (0.85)"}, "edge_eV": {"r²SCAN, whole hole": 532.85, "r²SCAN, half a hole": 532.97, "LAK, whole hole": 532.8}, "mean_energy_eV": {"r²SCAN, whole hole": 538.38, "r²SCAN, half a hole": 538.85, "LAK, whole hole": 538.29}}, {"O": "atom 121", "neighbours_(and_how_many_O_each_metal_has)": "Ga at 1.81 Å (4 O), Zn at 1.96 Å (4 O), In at 2.11 Å (5 O)", "initial-state_shift_in_r²SCAN_eV": -0.84, "cross-section_in_Mb_at_every_0.5_eV_from_528_eV": {"r²SCAN, whole hole": "0.00 0.00 0.00 0.00 0.00 0.01 0.04 0.12 0.22 0.35 0.55 0.69 0.74 0.76 0.71 0.74 0.81 0.77 0.78 0.89 0.95 0.91 0.82 0.78 0.73 0.68 0.67 0.64 0.53 0.43 0.37 0.34 0.31 0.27 0.25 0.27 0.29 0.29 0.31 0.32 0.32"}, "peaks_in_eV_(and_Mb)": {"r²SCAN, whole hole": "534.3 (0.77), 536.0 (0.81), 538.0 (0.95)", "r²SCAN, half a hole": "535.8 (0.84), 538.0 (1.04), 539.3 (1.05), 541.0 (0.93)", "LAK, whole hole": "534.3 (0.74), 535.9 (0.80), 538.0 (0.92)"}, "edge_eV": {"r²SCAN, whole hole": 532.15, "r²SCAN, half a hole": 532.11, "LAK, whole hole": 532.13}, "mean_energy_eV": {"r²SCAN, whole hole": 538.73, "r²SCAN, half a hole": 539.11, "LAK, whole hole": 538.71}}], "mean_spectrum_of_those_atoms": {"cross-section_in_Mb_at_every_0.5_eV_from_528_eV": {"r²SCAN, whole hole": "0.00 0.00 0.00 0.00 0.00 0.00 0.02 0.06 0.13 0.27 0.48 0.73 0.94 1.05 1.03 0.96 0.94 0.92 0.87 0.84 0.82 0.76 0.68 0.61 0.56 0.52 0.50 0.47 0.44 0.41 0.39 0.36 0.33 0.31 0.31 0.32 0.32 0.32 0.33 0.34 0.36", "r²SCAN, half a hole": "0.00 0.00 0.00 0.00 0.00 0.01 0.04 0.08 0.15 0.27 0.43 0.61 0.76 0.88 0.95 1.01 1.07 1.07 1.04 1.04 1.02 0.96 0.91 0.84 0.77 0.71 0.67 0.62 0.58 0.53 0.50 0.45 0.40 0.39 0.38 0.38 0.38 0.37 0.38 0.40 0.40", "LAK, whole hole": "0.00 0.00 0.00 0.00 0.00 0.00 0.02 0.06 0.15 0.28 0.49 0.73 0.94 1.04 1.01 0.95 0.92 0.88 0.83 0.80 0.78 0.72 0.65 0.58 0.53 0.50 0.48 0.45 0.43 0.40 0.38 0.35 0.33 0.31 0.31 0.31 0.31 0.32 0.32 0.34 0.35"}, "peaks_in_eV_(and_Mb)": {"r²SCAN, whole hole": "534.6 (1.06)", "r²SCAN, half a hole": "536.2 (1.08)", "LAK, whole hole": "534.6 (1.04)"}, "edge_eV": {"r²SCAN, whole hole": 532.44, "r²SCAN, half a hole": 532.44, "LAK, whole hole": 532.4}, "mean_energy_eV": {"r²SCAN, whole hole": 538.6, "r²SCAN, half a hole": 538.98, "LAK, whole hole": 538.57}}, "run_times": ["r²SCAN ground state, with core levels and field gradients, in VASP (168 atoms): 660 s on 16 vCPUs (AMD EPYC).", "r²SCAN single point with a core hole, and its absorption at that density, in VASP, 8 runs (168 atoms): 1,836 to 2,578 s each on 16 vCPUs (AMD EPYC, Intel Xeon).", "r²SCAN single point with half a core hole, and its absorption at that density, in VASP, 8 runs (168 atoms): 1,771 to 2,852 s each on 16 vCPUs (AMD EPYC, Intel Xeon).", "LAK single point with a core hole, and its absorption at that density, in VASP, 8 runs (168 atoms): 1,907 to 3,710 s each on 16 vCPUs (AMD EPYC, Intel Xeon).", "LAK ground state, with core levels and field gradients, in VASP (168 atoms): 594 s on 16 vCPUs (Intel Xeon)."]}